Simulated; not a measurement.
{"material": "amorphous Si₀.₉Er₀.₁O₁.₆₇N₀.₁₉ on GaN", "family": "amorphous insulators on GaN and silicon carbide", "design": {"channel": "GaN", "host": "Si", "guest": "Er", "share": 0.1, "nitrogen": 0.1}, "what": "one periodic stack of amorphous Si₀.₉Er₀.₁O₁.₆₇N₀.₁₉ and GaN(0001), with two interfaces", "formula": "Er4Ga120H18N128O79Si38", "method": "Quenched from the melt with the learned potential PET-MAD, and partly relaxed in r²SCAN (our DFT code) with the channel's inner planes held. The barriers use this stack's line-up, HSE06 edges for the channel, and dielectric-dependent PBE0 edges for the vibrating glass. The channel is two mirrored halves, whose backs are capped with hydrogen and face each other across a gap.", "check_against_measurements": {"summary": "Barriers for holes were compared with 18 photoemission values from three groups, mostly of simple oxides on GaN. A change of insulator within one group's values was 0.63 eV off, against 1.03 eV for predicting no change, but among the metal oxides alone it was hardly better than predicting no change. Barriers for electrons failed the same check (1.6 eV off, no better than no change), and oxynitrides, the interface's own dipole and the other properties are unchecked.", "properties": {"barrier for holes": {"bar": "missed, with an error in a change of 0.63 eV, where 0.5 was allowed and predicting no change gives 1.03", "least_change_taken_as_resolved": "0.65 eV"}}, "failed": {"barrier for electrons": "an error in a change of 1.63 eV, against a bar of 0.50 and 1.60 for predicting no change"}}, "known_limit": "Against 12 measured cases on GaN and SiC, ten of this method's conduction edges were within about 0.8 eV, as often high as low. MgO's was about 3 eV too low, and that of an oxide of Al and Ti 1.5 eV too high. So a change in the barrier for electrons between insulators was no better than predicting none. Where our DFT code holds a lanthanide's 4f shell in the core, it uses pslibrary's PAW files with an added f projector. That projector was set by agreement with VASP, so a repeat in VASP isn't wholly independent.", "caveats": ["The learned potential treated Er as Y. DFT has Er with its 4f shell in the core, so the edges leave out any 4f levels.", "By our own rule, a cell is partly crystallised if its cations' strongest Bragg peak is over half a perfect crystal's. Glassy ones have 0.15 to 0.4 of it, and some lie between.", "The hybrid's gaps of these glasses can miss those of real films by about 2 eV either way. Silica's is 9.9 eV against a measured 8.9 (Afanas'ev and Stesmans, 2000), and MgO's barriers on GaN are 2.3 eV for holes and 0.1 for electrons, against a measured 1.2 and 2.8 (Supardan and colleagues, 2019)."], "against_photoemission": "This very pair wasn't compared. In the check's SiO₂ on GaN, the barrier for holes is within 0.1 eV of the median of 2 series of measurements (whose values span 1.2 eV). Nitrogen moves the valence edge, and this design may miss by another amount.", "quench_ps": 13.8, "partly_crystallised": false, "strongest_bragg_peak_of_the_cations": 0.198, "barriers_ev": {"electrons": 4.545, "holes": 0.042}, "r2scan_gap_at_one_k_point_ev": 0.089, "largest_force_left_ev_angstrom": 0.31, "structure_from_learned_potential": {"lattice_angstrom": [[9.567, 5.524, 0.0], [-9.567, 5.524, 0.0], [0.0, 0.0, 46.881]], "sites_fractional": [["Ga", 0.9974, 0.487, 0.6016], ["Ga", 0.1723, 0.8264, 0.6001], ["Ga", 0.0049, 0.0051, 0.6], ["Ga", 0.1698, 0.3318, 0.597], ["Ga", 0.3311, 0.6653, 0.5923], ["Ga", 0.3352, 0.1687, 0.598], ["Ga", 0.5085, 0.5092, 0.5999], ["Ga", 0.67, 0.8337, 0.5957], ["Ga", 0.5006, 0.9996, 0.6006], ["Ga", 0.6698, 0.3347, 0.5916], ["Ga", 0.8362, 0.6576, 0.5997], ["Ga", 0.8336, 0.1638, 0.5966], ["N", 0.1597, 0.6552, 0.5843], ["N", 0.3351, 0.999, 0.5862], ["N", 0.17, 0.1656, 0.5837], ["N", 0.3385, 0.5011, 0.5849], ["N", 0.4996, 0.8328, 0.5845], ["N", 0.5038, 0.3396, 0.5853], ["N", 0.6763, 0.6692, 0.5843], ["N", 0.8371, 0.9978, 0.5838], ["N", 0.6639, 0.1646, 0.584], ["N", 0.8402, 0.4962, 0.5836], ["N", 0.0041, 0.8322, 0.5885], ["N", 0.0011, 0.3285, 0.5842], ["Ga", 0.1638, 0.6647, 0.5426], ["Ga", 0.3336, 0.9997, 0.5439], ["Ga", 0.1664, 0.1659, 0.5427], ["Ga", 0.3341, 0.4989, 0.5425], ["Ga", 0.5008, 0.8346, 0.5423], ["Ga", 0.4991, 0.3343, 0.5427], ["Ga", 0.6683, 0.6666, 0.543], ["Ga", 0.835, 0.0001, 0.5426], ["Ga", 0.6661, 0.165, 0.5422], ["Ga", 0.8361, 0.5011, 0.5422], ["Ga", 0.0005, 0.8336, 0.5446], ["Ga", 0.0001, 0.3336, 0.543], ["N", 0.0, 0.5, 0.5294], ["N", 0.1667, 0.8333, 0.5294], ["N", 0.0, 0.0, 0.5294], ["N", 0.1667, 0.3333, 0.5294], ["N", 0.3333, 0.6667, 0.5294], ["N", 0.3333, 0.1667, 0.5294], ["N", 0.5, 0.5, 0.5294], ["N", 0.6667, 0.8333, 0.5294], ["N", 0.5, 0.0, 0.5294], ["N", 0.6667, 0.3333, 0.5294], ["N", 0.8333, 0.6667, 0.5294], ["N", 0.8333, 0.1667, 0.5294], ["Ga", 0.0, 0.5, 0.4877], ["Ga", 0.1667, 0.8333, 0.4877], ["Ga", 0.0, 0.0, 0.4877], ["Ga", 0.1667, 0.3333, 0.4877], ["Ga", 0.3333, 0.6667, 0.4877], ["Ga", 0.3333, 0.1667, 0.4877], ["Ga", 0.5, 0.5, 0.4877], ["Ga", 0.6667, 0.8333, 0.4877], ["Ga", 0.5, 0.0, 0.4877], ["Ga", 0.6667, 0.3333, 0.4877], ["Ga", 0.8333, 0.6667, 0.4877], ["Ga", 0.8333, 0.1667, 0.4877], ["N", 0.1667, 0.6667, 0.474], ["N", 0.3333, 1.0, 0.474], ["N", 0.1667, 0.1667, 0.474], ["N", 0.3333, 0.5, 0.474], ["N", 0.5, 0.8333, 0.474], ["N", 0.5, 0.3333, 0.474], ["N", 0.6667, 0.6667, 0.474], ["N", 0.8333, 1.0, 0.474], ["N", 0.6667, 0.1667, 0.474], ["N", 0.8333, 0.5, 0.474], ["N", 0.0, 0.8333, 0.474], ["N", 1.0, 0.3333, 0.474], ["Ga", 0.1667, 0.6667, 0.4323], ["Ga", 0.3333, 1.0, 0.4323], ["Ga", 0.1667, 0.1667, 0.4323], ["Ga", 0.3333, 0.5, 0.4323], ["Ga", 0.5, 0.8333, 0.4323], ["Ga", 0.5, 0.3333, 0.4323], ["Ga", 0.6667, 0.6667, 0.4323], ["Ga", 0.8333, 1.0, 0.4323], ["Ga", 0.6667, 0.1667, 0.4323], ["Ga", 0.8333, 0.5, 0.4323], ["Ga", 0.0, 0.8333, 0.4323], ["Ga", 1.0, 0.3333, 0.4323], ["N", 0.0, 0.5, 0.4186], ["N", 0.1667, 0.8333, 0.4186], ["N", 0.0, 0.0, 0.4186], ["N", 0.1667, 0.3333, 0.4186], ["N", 0.3333, 0.6667, 0.4186], ["N", 0.3333, 0.1667, 0.4186], ["N", 0.5, 0.5, 0.4186], ["N", 0.6667, 0.8333, 0.4186], ["N", 0.5, 0.0, 0.4186], ["N", 0.6667, 0.3333, 0.4186], ["N", 0.8333, 0.6667, 0.4186], ["N", 0.8333, 0.1667, 0.4186], ["Ga", 0.0, 0.5, 0.3769], ["Ga", 0.1667, 0.8333, 0.3769], ["Ga", 0.0, 0.0, 0.3769], ["Ga", 0.1667, 0.3333, 0.3769], ["Ga", 0.3333, 0.6667, 0.3769], ["Ga", 0.3333, 0.1667, 0.3769], ["Ga", 0.5, 0.5, 0.3769], ["Ga", 0.6667, 0.8333, 0.3769], ["Ga", 0.5, 0.0, 0.3769], ["Ga", 0.6667, 0.3333, 0.3769], ["Ga", 0.8333, 0.6667, 0.3769], ["Ga", 0.8333, 0.1667, 0.3769], ["N", 0.1667, 0.6667, 0.3632], ["N", 0.3333, 1.0, 0.3632], ["N", 0.1667, 0.1667, 0.3632], ["N", 0.3333, 0.5, 0.3632], ["N", 0.5, 0.8333, 0.3632], ["N", 0.5, 0.3333, 0.3632], ["N", 0.6667, 0.6667, 0.3632], ["N", 0.8333, 1.0, 0.3632], ["N", 0.6667, 0.1667, 0.3632], ["N", 0.8333, 0.5, 0.3632], ["N", 0.0, 0.8333, 0.3632], ["N", 1.0, 0.3333, 0.3632], ["H", 0.3333, 1.0, 0.3415], ["H", 0.1667, 0.1667, 0.3415], ["H", 0.3333, 0.5, 0.3415], ["H", 0.5, 0.8333, 0.3415], ["H", 0.6667, 0.6667, 0.3415], ["H", 0.6667, 0.1667, 0.3415], ["H", 0.8333, 0.5, 0.3415], ["H", 0.0, 0.8333, 0.3415], ["H", 1.0, 0.3333, 0.3415], ["Ga", 0.9994, 0.5033, 0.0015], ["Ga", 0.1633, 0.8443, 0.0], ["Ga", 0.0016, 0.0074, 0.0012], ["Ga", 0.1699, 0.341, 0.0011], ["Ga", 0.333, 0.6734, 0.0058], ["Ga", 0.3415, 0.1845, 0.0001], ["Ga", 0.5029, 0.515, 0.0022], ["Ga", 0.6777, 0.857, 0.9985], ["Ga", 0.4894, 0.0021, 0.9945], ["Ga", 0.6682, 0.3343, 0.0017], ["Ga", 0.8274, 0.6705, 0.0007], ["Ga", 0.8394, 0.1759, 0.0008], ["N", 0.1671, 0.6772, 0.0127], ["N", 0.3328, 0.0125, 0.0124], ["N", 0.1724, 0.1747, 0.0133], ["N", 0.3346, 0.5083, 0.0153], ["N", 0.5005, 0.8424, 0.0112], ["N", 0.5049, 0.347, 0.0141], ["N", 0.6657, 0.6822, 0.0139], ["N", 0.8406, 0.0127, 0.0157], ["N", 0.6638, 0.1614, 0.0126], ["N", 0.8324, 0.5047, 0.0137], ["N", 0.9974, 0.8366, 0.0145], ["N", 0.0038, 0.3394, 0.0155], ["Ga", 0.1654, 0.6679, 0.056], ["Ga", 0.3342, 0.002, 0.0549], ["Ga", 0.1673, 0.1671, 0.0555], ["Ga", 0.3333, 0.4998, 0.0569], ["Ga", 0.5025, 0.8368, 0.055], ["Ga", 0.5005, 0.3346, 0.056], ["Ga", 0.6671, 0.6694, 0.0556], ["Ga", 0.8345, 0.0016, 0.0562], ["Ga", 0.6663, 0.1646, 0.0548], ["Ga", 0.833, 0.5006, 0.0556], ["Ga", 0.9996, 0.8337, 0.0558], ["Ga", 0.9999, 0.3329, 0.0563], ["N", 0.0, 0.5, 0.0691], ["N", 0.1667, 0.8333, 0.0691], ["N", 0.0, 0.0, 0.0691], ["N", 0.1667, 0.3333, 0.0691], ["N", 0.3333, 0.6667, 0.0691], ["N", 0.3333, 0.1667, 0.0691], ["N", 0.5, 0.5, 0.0691], ["N", 0.6667, 0.8333, 0.0691], ["N", 0.5, 0.0, 0.0691], ["N", 0.6667, 0.3333, 0.0691], ["N", 0.8333, 0.6667, 0.0691], ["N", 0.8333, 0.1667, 0.0691], ["Ga", 0.0, 0.5, 0.1108], ["Ga", 0.1667, 0.8333, 0.1108], ["Ga", 0.0, 0.0, 0.1108], ["Ga", 0.1667, 0.3333, 0.1108], ["Ga", 0.3333, 0.6667, 0.1108], ["Ga", 0.3333, 0.1667, 0.1108], ["Ga", 0.5, 0.5, 0.1108], ["Ga", 0.6667, 0.8333, 0.1108], ["Ga", 0.5, 0.0, 0.1108], ["Ga", 0.6667, 0.3333, 0.1108], ["Ga", 0.8333, 0.6667, 0.1108], ["Ga", 0.8333, 0.1667, 0.1108], ["N", 0.1667, 0.6667, 0.1245], ["N", 0.3333, 1.0, 0.1245], ["N", 0.1667, 0.1667, 0.1245], ["N", 0.3333, 0.5, 0.1245], ["N", 0.5, 0.8333, 0.1245], ["N", 0.5, 0.3333, 0.1245], ["N", 0.6667, 0.6667, 0.1245], ["N", 0.8333, 1.0, 0.1245], ["N", 0.6667, 0.1667, 0.1245], ["N", 0.8333, 0.5, 0.1245], ["N", 0.0, 0.8333, 0.1245], ["N", 1.0, 0.3333, 0.1245], ["Ga", 0.1667, 0.6667, 0.1662], ["Ga", 0.3333, 1.0, 0.1662], ["Ga", 0.1667, 0.1667, 0.1662], ["Ga", 0.3333, 0.5, 0.1662], ["Ga", 0.5, 0.8333, 0.1662], ["Ga", 0.5, 0.3333, 0.1662], ["Ga", 0.6667, 0.6667, 0.1662], ["Ga", 0.8333, 1.0, 0.1662], ["Ga", 0.6667, 0.1667, 0.1662], ["Ga", 0.8333, 0.5, 0.1662], ["Ga", 0.0, 0.8333, 0.1662], ["Ga", 1.0, 0.3333, 0.1662], ["N", 0.0, 0.5, 0.1799], ["N", 0.1667, 0.8333, 0.1799], ["N", 0.0, 0.0, 0.1799], ["N", 0.1667, 0.3333, 0.1799], ["N", 0.3333, 0.6667, 0.1799], ["N", 0.3333, 0.1667, 0.1799], ["N", 0.5, 0.5, 0.1799], ["N", 0.6667, 0.8333, 0.1799], ["N", 0.5, 0.0, 0.1799], ["N", 0.6667, 0.3333, 0.1799], ["N", 0.8333, 0.6667, 0.1799], ["N", 0.8333, 0.1667, 0.1799], ["Ga", 0.0, 0.5, 0.2216], ["Ga", 0.1667, 0.8333, 0.2216], ["Ga", 0.0, 0.0, 0.2216], ["Ga", 0.1667, 0.3333, 0.2216], ["Ga", 0.3333, 0.6667, 0.2216], ["Ga", 0.3333, 0.1667, 0.2216], ["Ga", 0.5, 0.5, 0.2216], ["Ga", 0.6667, 0.8333, 0.2216], ["Ga", 0.5, 0.0, 0.2216], ["Ga", 0.6667, 0.3333, 0.2216], ["Ga", 0.8333, 0.6667, 0.2216], ["Ga", 0.8333, 0.1667, 0.2216], ["N", 0.1667, 0.6667, 0.2353], ["N", 0.3333, 1.0, 0.2353], ["N", 0.1667, 0.1667, 0.2353], ["N", 0.3333, 0.5, 0.2353], ["N", 0.5, 0.8333, 0.2353], ["N", 0.5, 0.3333, 0.2353], ["N", 0.6667, 0.6667, 0.2353], ["N", 0.8333, 1.0, 0.2353], ["N", 0.6667, 0.1667, 0.2353], ["N", 0.8333, 0.5, 0.2353], ["N", 0.0, 0.8333, 0.2353], ["N", 1.0, 0.3333, 0.2353], ["H", 0.3333, 1.0, 0.257], ["H", 0.1667, 0.1667, 0.257], ["H", 0.3333, 0.5, 0.257], ["H", 0.5, 0.8333, 0.257], ["H", 0.6667, 0.6667, 0.257], ["H", 0.6667, 0.1667, 0.257], ["H", 0.8333, 0.5, 0.257], ["H", 0.0, 0.8333, 0.257], ["H", 1.0, 0.3333, 0.257], ["Si", 0.3439, 0.3888, 0.9452], ["Si", 0.9863, 0.9911, 0.7979], ["N", 0.6772, 0.3368, 0.7853], ["O", 0.8152, 0.5758, 0.635], ["O", 0.0088, 0.1445, 0.8641], ["O", 0.5546, 0.7017, 0.6847], ["O", 0.6974, 0.5743, 0.8272], ["O", 0.746, 0.1923, 0.821], ["O", 0.5401, 0.2168, 0.9134], ["O", 0.5077, 0.5292, 0.8713], ["Si", 0.7922, 0.2578, 0.8536], ["Si", 0.5478, 0.241, 0.8786], ["O", 0.9665, 0.4702, 0.7874], ["Si", 0.0567, 0.3795, 0.9479], ["O", 0.3487, 0.5467, 0.7156], ["O", 0.4861, 0.4346, 0.6907], ["Si", 0.8663, 0.0462, 0.9486], ["O", 0.7129, 0.9592, 0.9642], ["O", 0.983, 0.2278, 0.674], ["O", 0.2501, 0.3411, 0.8553], ["O", 0.3413, 0.2657, 0.7306], ["Er", 0.9825, 0.2848, 0.7748], ["O", 0.8121, 0.8896, 0.8752], ["O", 0.2461, 0.915, 0.9075], ["O", 0.8244, 0.5929, 0.7612], ["O", 0.6998, 0.9951, 0.6825], ["O", 0.9207, 0.0671, 0.7786], ["Si", 0.1836, 0.4932, 0.7182], ["O", 0.3512, 0.6357, 0.8989], ["O", 0.949, 0.8361, 0.9156], ["O", 0.004, 0.4724, 0.9642], ["Si", 0.7755, 0.3984, 0.7099], ["O", 0.9766, 0.4348, 0.639], ["O", 0.3906, 0.8892, 0.7422], ["O", 0.5942, 0.7378, 0.8283], ["O", 0.861, 0.4041, 0.7386], ["O", 0.493, 0.8797, 0.8416], ["Si", 0.4597, 0.7549, 0.8178], ["O", 0.2014, 0.9704, 0.6633], ["N", 0.1993, 0.3717, 0.9613], ["O", 0.515, 0.0887, 0.8686], ["O", 0.631, 0.4657, 0.9305], ["Si", 0.8985, 0.8041, 0.8827], ["O", 0.2193, 0.6977, 0.9363], ["O", 0.4773, 0.8131, 0.7862], ["O", 0.18, 0.3378, 0.6355], ["O", 0.8215, 0.3234, 0.6859], ["Si", 0.1834, 0.2228, 0.721], ["O", 0.6241, 0.0786, 0.771], ["O", 0.6818, 0.703, 0.7799], ["Si", 0.0346, 0.9025, 0.7426], ["O", 0.0925, 0.4397, 0.916], ["O", 0.2186, 0.7804, 0.6346], ["O", 0.3528, 0.2091, 0.6357], ["Si", 0.1818, 0.8152, 0.6658], ["O", 0.9203, 0.2124, 0.9598], ["O", 0.7982, 0.132, 0.6339], ["O", 0.9282, 0.5854, 0.8367], ["N", 0.8659, 0.8167, 0.733], ["Si", 0.2538, 0.8569, 0.9386], ["Si", 0.6575, 0.6167, 0.9413], ["Er", 0.0874, 0.533, 0.8328], ["O", 0.7961, 0.6396, 0.8778], ["O", 0.1024, 0.4851, 0.6886], ["Er", 0.5508, 0.728, 0.8798], ["O", 0.4178, 0.2616, 0.8714], ["O", 0.6291, 0.2713, 0.9654], ["O", 0.3348, 0.3718, 0.9116], ["Si", 0.0881, 0.2024, 0.6546], ["O", 0.7923, 0.5368, 0.6938], ["O", 0.4915, 0.5351, 0.9609], ["Si", 0.245, 0.7883, 0.7264], ["Si", 0.8282, 0.4542, 0.7711], ["O", 0.5416, 0.5763, 0.6362], ["O", 0.7577, 0.1116, 0.8721], ["O", 0.8685, 0.8581, 0.8168], ["O", 0.6589, 0.85, 0.6363], ["O", 0.6336, 0.8922, 0.7396], ["N", 0.8093, 0.6933, 0.9616], ["Si", 0.1131, 0.2308, 0.8378], ["Si", 0.7815, 0.5333, 0.8509], ["O", 0.0177, 0.7225, 0.6722], ["O", 0.6034, 0.5938, 0.7322], ["Si", 0.2982, 0.1338, 0.6655], ["Si", 0.6338, 0.711, 0.6555], ["Si", 0.552, 0.3047, 0.9407], ["O", 0.0629, 0.9336, 0.7764], ["N", 0.1175, 0.3242, 0.7319], ["Si", 0.532, 0.9179, 0.7592], ["O", 0.0219, 0.0557, 0.6381], ["N", 0.9766, 0.9923, 0.9615], ["Si", 0.9574, 0.8388, 0.949], ["O", 0.3924, 0.2703, 0.9566], ["O", 0.6467, 0.721, 0.9205], ["Si", 0.9698, 0.3701, 0.67], ["O", 0.7892, 0.7476, 0.6659], ["O", 0.9528, 0.359, 0.8583], ["N", 0.7041, 0.3542, 0.8627], ["O", 0.0758, 0.0577, 0.7266], ["Si", 0.7459, 0.6767, 0.7511], ["O", 0.1357, 0.8436, 0.7325], ["O", 0.6149, 0.3211, 0.7212], ["O", 0.1087, 0.104, 0.819], ["Si", 0.67, 0.0056, 0.6503], ["Si", 0.4986, 0.5721, 0.7067], ["Si", 0.866, 0.0597, 0.8805], ["Si", 0.1978, 0.6074, 0.9058], ["Si", 0.8536, 0.6421, 0.6668], ["O", 0.1971, 0.1991, 0.6811], ["Si", 0.4367, 0.991, 0.8418], ["O", 0.4197, 0.1705, 0.6879], ["O", 0.1822, 0.6229, 0.7353], ["O", 0.3127, 0.6259, 0.8244], ["Si", 0.3776, 0.3816, 0.8768], ["Si", 0.4723, 0.3031, 0.7089], ["O", 0.8777, 0.0674, 0.9151], ["Er", 0.8153, 0.978, 0.7171], ["O", 0.4744, 0.0845, 0.8132], ["O", 0.1129, 0.8438, 0.9591], ["N", 0.1386, 0.6649, 0.8791], ["O", 0.5263, 0.9944, 0.6389], ["Si", 0.1731, 0.8304, 0.876], ["O", 0.2697, 0.8016, 0.6917], ["O", 0.0474, 0.8619, 0.8677], ["O", 0.273, 0.9081, 0.8486], ["Si", 0.7163, 0.7158, 0.8131], ["O", 0.0855, 0.3241, 0.8148], ["O", 0.3841, 0.9439, 0.9601], ["Si", 0.6271, 0.1787, 0.7973]]}, "structure_after_r2scan": {"lattice_angstrom": [[9.567, 5.524, 0.0], [-9.567, 5.524, 0.0], [0.0, 0.0, 46.881]], "sites_fractional": [["Ga", 0.9982, 0.4844, 0.6006], ["Ga", 0.1739, 0.8267, 0.5996], ["Ga", 0.0027, 0.0025, 0.5991], ["Ga", 0.1671, 0.3273, 0.5972], ["Ga", 0.3331, 0.6645, 0.5935], ["Ga", 0.3317, 0.1612, 0.598], ["Ga", 0.4992, 0.5009, 0.5989], ["Ga", 0.6695, 0.8338, 0.5966], ["Ga", 0.5028, 0.0007, 0.6022], ["Ga", 0.6756, 0.346, 0.6006], ["Ga", 0.8328, 0.6589, 0.5977], ["Ga", 0.8306, 0.1625, 0.598], ["N", 0.1614, 0.6544, 0.5846], ["N", 0.3372, 0.9956, 0.5854], ["N", 0.169, 0.1627, 0.5832], ["N", 0.3325, 0.4974, 0.5841], ["N", 0.5007, 0.8327, 0.5849], ["N", 0.5018, 0.3346, 0.5868], ["N", 0.6712, 0.6659, 0.5847], ["N", 0.8345, 0.9963, 0.5837], ["N", 0.6649, 0.1724, 0.5863], ["N", 0.8431, 0.5011, 0.5839], ["N", 0.0032, 0.8305, 0.588], ["N", 0.9992, 0.3242, 0.5839], ["Ga", 0.1641, 0.6643, 0.5429], ["Ga", 0.3347, 0.9996, 0.5439], ["Ga", 0.1668, 0.166, 0.5427], ["Ga", 0.3329, 0.4986, 0.5425], ["Ga", 0.5007, 0.835, 0.5429], ["Ga", 0.5006, 0.3332, 0.5441], ["Ga", 0.6676, 0.6666, 0.5429], ["Ga", 0.8344, 0.0004, 0.5428], ["Ga", 0.666, 0.168, 0.5443], ["Ga", 0.8349, 0.4994, 0.5429], ["Ga", 0.0007, 0.8334, 0.5442], ["Ga", 0.9997, 0.3324, 0.5431], ["N", 0.0, 0.5, 0.5294], ["N", 0.1667, 0.8333, 0.5294], ["N", 0.0, 0.0, 0.5294], ["N", 0.1667, 0.3333, 0.5294], ["N", 0.3333, 0.6667, 0.5294], ["N", 0.3333, 0.1667, 0.5294], ["N", 0.5, 0.5, 0.5294], ["N", 0.6667, 0.8333, 0.5294], ["N", 0.5, 0.0, 0.5294], ["N", 0.6667, 0.3333, 0.5294], ["N", 0.8333, 0.6667, 0.5294], ["N", 0.8333, 0.1667, 0.5294], ["Ga", 0.0, 0.5, 0.4877], ["Ga", 0.1667, 0.8333, 0.4877], ["Ga", 0.0, 0.0, 0.4877], ["Ga", 0.1667, 0.3333, 0.4877], ["Ga", 0.3333, 0.6667, 0.4877], ["Ga", 0.3333, 0.1667, 0.4877], ["Ga", 0.5, 0.5, 0.4877], ["Ga", 0.6667, 0.8333, 0.4877], ["Ga", 0.5, 0.0, 0.4877], ["Ga", 0.6667, 0.3333, 0.4877], ["Ga", 0.8333, 0.6667, 0.4877], ["Ga", 0.8333, 0.1667, 0.4877], ["N", 0.1667, 0.6667, 0.474], ["N", 0.3333, 1.0, 0.474], ["N", 0.1667, 0.1667, 0.474], ["N", 0.3333, 0.5, 0.474], ["N", 0.5, 0.8333, 0.474], ["N", 0.5, 0.3333, 0.474], ["N", 0.6667, 0.6667, 0.474], ["N", 0.8333, 1.0, 0.474], ["N", 0.6667, 0.1667, 0.474], ["N", 0.8333, 0.5, 0.474], ["N", 0.0, 0.8333, 0.474], ["N", 1.0, 0.3333, 0.474], ["Ga", 0.1667, 0.6667, 0.4323], ["Ga", 0.3333, 1.0, 0.4323], ["Ga", 0.1667, 0.1667, 0.4323], ["Ga", 0.3333, 0.5, 0.4323], ["Ga", 0.5, 0.8333, 0.4323], ["Ga", 0.5, 0.3333, 0.4323], ["Ga", 0.6667, 0.6667, 0.4323], ["Ga", 0.8333, 1.0, 0.4323], ["Ga", 0.6667, 0.1667, 0.4323], ["Ga", 0.8333, 0.5, 0.4323], ["Ga", 0.0, 0.8333, 0.4323], ["Ga", 1.0, 0.3333, 0.4323], ["N", 0.0, 0.5, 0.4186], ["N", 0.1667, 0.8333, 0.4186], ["N", 0.0, 0.0, 0.4186], ["N", 0.1667, 0.3333, 0.4186], ["N", 0.3333, 0.6667, 0.4186], ["N", 0.3333, 0.1667, 0.4186], ["N", 0.5, 0.5, 0.4186], ["N", 0.6667, 0.8333, 0.4186], ["N", 0.5, 0.0, 0.4186], ["N", 0.6667, 0.3333, 0.4186], ["N", 0.8333, 0.6667, 0.4186], ["N", 0.8333, 0.1667, 0.4186], ["Ga", 0.0, 0.5, 0.3769], ["Ga", 0.1667, 0.8333, 0.3769], ["Ga", 0.0, 0.0, 0.3769], ["Ga", 0.1667, 0.3333, 0.3769], ["Ga", 0.3333, 0.6667, 0.3769], ["Ga", 0.3333, 0.1667, 0.3769], ["Ga", 0.5, 0.5, 0.3769], ["Ga", 0.6667, 0.8333, 0.3769], ["Ga", 0.5, 0.0, 0.3769], ["Ga", 0.6667, 0.3333, 0.3769], ["Ga", 0.8333, 0.6667, 0.3769], ["Ga", 0.8333, 0.1667, 0.3769], ["N", 0.1667, 0.6667, 0.3632], ["N", 0.3333, 1.0, 0.3632], ["N", 0.1667, 0.1667, 0.3632], ["N", 0.3333, 0.5, 0.3632], ["N", 0.5, 0.8333, 0.3632], ["N", 0.5, 0.3333, 0.3632], ["N", 0.6667, 0.6667, 0.3632], ["N", 0.8333, 1.0, 0.3632], ["N", 0.6667, 0.1667, 0.3632], ["N", 0.8333, 0.5, 0.3632], ["N", 0.0, 0.8333, 0.3632], ["N", 1.0, 0.3333, 0.3632], ["H", 0.3333, 1.0, 0.3415], ["H", 0.1667, 0.1667, 0.3415], ["H", 0.3333, 0.5, 0.3415], ["H", 0.5, 0.8333, 0.3415], ["H", 0.6667, 0.6667, 0.3415], ["H", 0.6667, 0.1667, 0.3415], ["H", 0.8333, 0.5, 0.3415], ["H", 0.0, 0.8333, 0.3415], ["H", 1.0, 0.3333, 0.3415], ["Ga", 0.9942, 0.4973, 0.0005], ["Ga", 0.168, 0.8409, 0.9968], ["Ga", 0.9966, 0.9983, 0.9998], ["Ga", 0.1649, 0.3367, 0.0011], ["Ga", 0.3301, 0.6712, 0.0043], ["Ga", 0.3346, 0.1786, 0.9996], ["Ga", 0.4975, 0.5088, 0.002], ["Ga", 0.6704, 0.8497, 0.9985], ["Ga", 0.4865, 0.0064, 0.9936], ["Ga", 0.6592, 0.3218, 0.0012], ["Ga", 0.8225, 0.6643, 0.0004], ["Ga", 0.8385, 0.1708, 0.001], ["N", 0.1621, 0.6707, 0.0121], ["N", 0.3302, 0.0106, 0.0127], ["N", 0.1657, 0.1687, 0.0131], ["N", 0.3309, 0.5053, 0.0149], ["N", 0.496, 0.8418, 0.0109], ["N", 0.5006, 0.342, 0.0138], ["N", 0.6602, 0.6766, 0.0141], ["N", 0.8369, 0.0059, 0.0152], ["N", 0.6661, 0.1589, 0.0136], ["N", 0.825, 0.4959, 0.0128], ["N", 0.9976, 0.8307, 0.0135], ["N", 0.0008, 0.3355, 0.0155], ["Ga", 0.1647, 0.6677, 0.0552], ["Ga", 0.3333, 0.0014, 0.0545], ["Ga", 0.1663, 0.1661, 0.0551], ["Ga", 0.3329, 0.4999, 0.0565], ["Ga", 0.5016, 0.8367, 0.0545], ["Ga", 0.5, 0.334, 0.0556], ["Ga", 0.6662, 0.6688, 0.0555], ["Ga", 0.8342, 0.001, 0.0558], ["Ga", 0.6667, 0.1644, 0.0551], ["Ga", 0.8319, 0.4994, 0.0551], ["Ga", 0.0001, 0.8334, 0.0548], ["Ga", 0.9996, 0.3327, 0.0562], ["N", 0.0, 0.5, 0.0691], ["N", 0.1667, 0.8333, 0.0691], ["N", 0.0, 0.0, 0.0691], ["N", 0.1667, 0.3333, 0.0691], ["N", 0.3333, 0.6667, 0.0691], ["N", 0.3333, 0.1667, 0.0691], ["N", 0.5, 0.5, 0.0691], ["N", 0.6667, 0.8333, 0.0691], ["N", 0.5, 0.0, 0.0691], ["N", 0.6667, 0.3333, 0.0691], ["N", 0.8333, 0.6667, 0.0691], ["N", 0.8333, 0.1667, 0.0691], ["Ga", 0.0, 0.5, 0.1108], ["Ga", 0.1667, 0.8333, 0.1108], ["Ga", 0.0, 0.0, 0.1108], ["Ga", 0.1667, 0.3333, 0.1108], ["Ga", 0.3333, 0.6667, 0.1108], ["Ga", 0.3333, 0.1667, 0.1108], ["Ga", 0.5, 0.5, 0.1108], ["Ga", 0.6667, 0.8333, 0.1108], ["Ga", 0.5, 0.0, 0.1108], ["Ga", 0.6667, 0.3333, 0.1108], ["Ga", 0.8333, 0.6667, 0.1108], ["Ga", 0.8333, 0.1667, 0.1108], ["N", 0.1667, 0.6667, 0.1245], ["N", 0.3333, 1.0, 0.1245], ["N", 0.1667, 0.1667, 0.1245], ["N", 0.3333, 0.5, 0.1245], ["N", 0.5, 0.8333, 0.1245], ["N", 0.5, 0.3333, 0.1245], ["N", 0.6667, 0.6667, 0.1245], ["N", 0.8333, 1.0, 0.1245], ["N", 0.6667, 0.1667, 0.1245], ["N", 0.8333, 0.5, 0.1245], ["N", 0.0, 0.8333, 0.1245], ["N", 1.0, 0.3333, 0.1245], ["Ga", 0.1667, 0.6667, 0.1662], ["Ga", 0.3333, 1.0, 0.1662], ["Ga", 0.1667, 0.1667, 0.1662], ["Ga", 0.3333, 0.5, 0.1662], ["Ga", 0.5, 0.8333, 0.1662], ["Ga", 0.5, 0.3333, 0.1662], ["Ga", 0.6667, 0.6667, 0.1662], ["Ga", 0.8333, 1.0, 0.1662], ["Ga", 0.6667, 0.1667, 0.1662], ["Ga", 0.8333, 0.5, 0.1662], ["Ga", 0.0, 0.8333, 0.1662], ["Ga", 1.0, 0.3333, 0.1662], ["N", 0.0, 0.5, 0.1799], ["N", 0.1667, 0.8333, 0.1799], ["N", 0.0, 0.0, 0.1799], ["N", 0.1667, 0.3333, 0.1799], ["N", 0.3333, 0.6667, 0.1799], ["N", 0.3333, 0.1667, 0.1799], ["N", 0.5, 0.5, 0.1799], ["N", 0.6667, 0.8333, 0.1799], ["N", 0.5, 0.0, 0.1799], ["N", 0.6667, 0.3333, 0.1799], ["N", 0.8333, 0.6667, 0.1799], ["N", 0.8333, 0.1667, 0.1799], ["Ga", 0.0, 0.5, 0.2216], ["Ga", 0.1667, 0.8333, 0.2216], ["Ga", 0.0, 0.0, 0.2216], ["Ga", 0.1667, 0.3333, 0.2216], ["Ga", 0.3333, 0.6667, 0.2216], ["Ga", 0.3333, 0.1667, 0.2216], ["Ga", 0.5, 0.5, 0.2216], ["Ga", 0.6667, 0.8333, 0.2216], ["Ga", 0.5, 0.0, 0.2216], ["Ga", 0.6667, 0.3333, 0.2216], ["Ga", 0.8333, 0.6667, 0.2216], ["Ga", 0.8333, 0.1667, 0.2216], ["N", 0.1667, 0.6667, 0.2353], ["N", 0.3333, 1.0, 0.2353], ["N", 0.1667, 0.1667, 0.2353], ["N", 0.3333, 0.5, 0.2353], ["N", 0.5, 0.8333, 0.2353], ["N", 0.5, 0.3333, 0.2353], ["N", 0.6667, 0.6667, 0.2353], ["N", 0.8333, 1.0, 0.2353], ["N", 0.6667, 0.1667, 0.2353], ["N", 0.8333, 0.5, 0.2353], ["N", 0.0, 0.8333, 0.2353], ["N", 1.0, 0.3333, 0.2353], ["H", 0.3333, 1.0, 0.257], ["H", 0.1667, 0.1667, 0.257], ["H", 0.3333, 0.5, 0.257], ["H", 0.5, 0.8333, 0.257], ["H", 0.6667, 0.6667, 0.257], ["H", 0.6667, 0.1667, 0.257], ["H", 0.8333, 0.5, 0.257], ["H", 0.0, 0.8333, 0.257], ["H", 1.0, 0.3333, 0.257], ["Si", 0.323, 0.3685, 0.9449], ["Si", 0.9448, 0.9576, 0.7948], ["N", 0.6486, 0.2924, 0.7826], ["O", 0.7273, 0.4581, 0.6342], ["O", 0.9661, 0.099, 0.8615], ["O", 0.5771, 0.6742, 0.6853], ["O", 0.6674, 0.5459, 0.8269], ["O", 0.713, 0.1517, 0.8206], ["O", 0.5099, 0.186, 0.9137], ["O", 0.4717, 0.4833, 0.8687], ["Si", 0.7572, 0.2196, 0.8529], ["Si", 0.5132, 0.2023, 0.8783], ["O", 0.9386, 0.4328, 0.7861], ["Si", 0.0364, 0.3587, 0.9474], ["O", 0.3334, 0.519, 0.7084], ["O", 0.4651, 0.3939, 0.6873], ["Si", 0.8484, 0.0253, 0.9476], ["O", 0.6959, 0.9359, 0.9631], ["O", 0.9756, 0.212, 0.6728], ["O", 0.2087, 0.2941, 0.856], ["O", 0.3206, 0.2314, 0.7289], ["Er", 0.9736, 0.2665, 0.7731], ["O", 0.7734, 0.8494, 0.8749], ["O", 0.2117, 0.8799, 0.9066], ["O", 0.7955, 0.5548, 0.7604], ["O", 0.6996, 0.9804, 0.685], ["O", 0.8857, 0.0368, 0.7732], ["Si", 0.17, 0.4621, 0.7161], ["O", 0.3262, 0.6006, 0.8986], ["O", 0.9153, 0.8069, 0.9145], ["O", 0.9773, 0.4465, 0.9639], ["Si", 0.7558, 0.368, 0.7078], ["O", 0.9667, 0.4115, 0.6368], ["O", 0.3471, 0.8539, 0.7412], ["O", 0.5528, 0.6974, 0.8269], ["O", 0.8383, 0.3719, 0.7366], ["O", 0.4559, 0.8413, 0.8412], ["Si", 0.416, 0.7135, 0.8181], ["O", 0.1377, 0.9159, 0.6696], ["N", 0.1829, 0.3595, 0.9611], ["O", 0.4789, 0.0488, 0.8692], ["O", 0.6214, 0.4267, 0.9382], ["Si", 0.8629, 0.7658, 0.8819], ["O", 0.1939, 0.6647, 0.9352], ["O", 0.4194, 0.7641, 0.7861], ["O", 0.1797, 0.3184, 0.6355], ["O", 0.8049, 0.301, 0.6827], ["Si", 0.1604, 0.1861, 0.7204], ["O", 0.5843, 0.0268, 0.7707], ["O", 0.6422, 0.6579, 0.7785], ["Si", 0.9967, 0.862, 0.7414], ["O", 0.0662, 0.4089, 0.915], ["O", 0.2265, 0.7935, 0.6345], ["O", 0.3086, 0.1354, 0.6359], ["Si", 0.1415, 0.7726, 0.6637], ["O", 0.9041, 0.1913, 0.9593], ["O", 0.7938, 0.114, 0.6347], ["O", 0.8911, 0.544, 0.8353], ["N", 0.8261, 0.7802, 0.7325], ["Si", 0.2152, 0.8186, 0.9376], ["Si", 0.637, 0.5816, 0.9418], ["Er", 0.049, 0.4941, 0.8329], ["O", 0.7637, 0.6002, 0.8776], ["O", 0.084, 0.4618, 0.6877], ["Er", 0.5178, 0.6803, 0.8782], ["O", 0.3778, 0.2155, 0.872], ["O", 0.5662, 0.2019, 0.9689], ["O", 0.3141, 0.3416, 0.9117], ["Si", 0.0789, 0.1834, 0.6541], ["O", 0.7789, 0.5128, 0.6922], ["O", 0.4726, 0.5105, 0.9606], ["Si", 0.203, 0.743, 0.7259], ["Si", 0.7988, 0.4142, 0.7697], ["O", 0.5004, 0.5654, 0.6344], ["O", 0.7208, 0.0739, 0.872], ["O", 0.8231, 0.8316, 0.8142], ["O", 0.6582, 0.8375, 0.6376], ["O", 0.5726, 0.8276, 0.7393], ["N", 0.7863, 0.6749, 0.9618], ["Si", 0.0748, 0.1928, 0.8366], ["Si", 0.7468, 0.4957, 0.8499], ["O", 0.9806, 0.6536, 0.6556], ["O", 0.57, 0.5371, 0.7317], ["Si", 0.2545, 0.0769, 0.6668], ["Si", 0.6229, 0.6866, 0.6527], ["Si", 0.517, 0.2618, 0.9424], ["O", 0.0211, 0.8933, 0.7753], ["N", 0.1044, 0.2963, 0.7308], ["Si", 0.4813, 0.8682, 0.7591], ["O", 0.0096, 0.0385, 0.6371], ["N", 0.9611, 0.9735, 0.9602], ["Si", 0.9322, 0.8158, 0.9477], ["O", 0.3636, 0.2437, 0.9574], ["O", 0.6156, 0.6651, 0.9176], ["Si", 0.9566, 0.3482, 0.6682], ["O", 0.7726, 0.6899, 0.6504], ["O", 0.9178, 0.3203, 0.858], ["N", 0.6672, 0.3155, 0.8618], ["O", 0.0534, 0.0212, 0.7263], ["Si", 0.7118, 0.6332, 0.7502], ["O", 0.0857, 0.7873, 0.7323], ["O", 0.5932, 0.2832, 0.717], ["O", 0.0677, 0.0717, 0.8154], ["Si", 0.6689, 0.9917, 0.6527], ["Si", 0.4837, 0.5333, 0.7041], ["Si", 0.828, 0.0205, 0.8795], ["Si", 0.1728, 0.5765, 0.9041], ["Si", 0.8121, 0.5683, 0.6597], ["O", 0.1741, 0.1647, 0.681], ["Si", 0.4035, 0.9554, 0.8415], ["O", 0.3837, 0.1198, 0.6876], ["O", 0.1651, 0.584, 0.7354], ["O", 0.2733, 0.5834, 0.8265], ["Si", 0.3414, 0.3387, 0.8761], ["Si", 0.4465, 0.2618, 0.7064], ["O", 0.8526, 0.0391, 0.9139], ["Er", 0.7712, 0.9447, 0.7255], ["O", 0.4452, 0.0498, 0.813], ["O", 0.0772, 0.8069, 0.9574], ["N", 0.1066, 0.6298, 0.8784], ["O", 0.5264, 0.9819, 0.6403], ["Si", 0.1391, 0.7931, 0.8748], ["O", 0.2136, 0.7463, 0.6909], ["O", 0.0108, 0.8222, 0.8666], ["O", 0.239, 0.8756, 0.8478], ["Si", 0.6774, 0.6806, 0.8117], ["O", 0.0543, 0.2932, 0.8143], ["O", 0.33, 0.9002, 0.9635], ["Si", 0.597, 0.1374, 0.7961]]}, "definitions": "The barrier for holes is the channel's valence edge less the insulator's, and that for electrons is the insulator's conduction edge less the channel's. By our own rule, the glass's valence edge passes over one filled level for every 20 anions, which in oxides usually puts it 0.2 to 0.7 eV under the highest, and with nitrogen can put it further. Its conduction edge passes over up to as many empty levels that are spread over fewer than ten atoms.", "run_times": ["r²SCAN and HSE06 on the channel's crystal in our DFT code (4 atoms): 11 s on 16 vCPUs (Intel Xeon).", "melt, quench and vibrations of the glass with PET-MAD, 6 runs (114 atoms): 1,240 to 2,476 s each on 4 vCPUs (AMD EPYC, Intel Xeon).", "r²SCAN relaxation of the glass in our DFT code, 6 runs (114 atoms): 163 to 349 s each on 16 vCPUs (AMD EPYC, Intel Xeon).", "levels of the glass in our DFT code, once with HSE06 and twice with dielectric-dependent PBE0, 6 runs (114 atoms): 225 to 334 s each on 16 vCPUs (AMD EPYC, Intel Xeon).", "melt and quench of the insulator on the channel with PET-MAD, 10 runs (297 atoms): 1,537 to 3,090 s each on 16 vCPUs (AMD EPYC).", "r²SCAN relaxation of the stack in our DFT code, 10 runs (387 atoms): 338 to 2,160 s each on 16 vCPUs (AMD EPYC, Intel Xeon)."]}